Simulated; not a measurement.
{"formula": "Y2NiRu", "space_group": "Fm-3m", "property": "orbital make-up of the electronic states", "method": {"name": "r²SCAN, with Löwdin's projections of the states", "program": "our DFT code", "known_error": "In our tests on 61 crystals, our DFT code and VASP agreed within 0.05 eV on a centre and 1 point on a share nine times in ten, but another choice of orbitals often changes a share by 10 to 60% of itself, and typically moves a centre by 0.1 eV, or by 0.3 for an early metal's d and 0.7 for a metal's p."}, "notes": ["Our DFT code projects the states on free atoms' orbitals, made orthogonal by Löwdin's method, and our own script averages over energy, so counts and shares are approximate.", "A shell's centre is the mean energy of the middle 80% of its filled states, over all its element's atoms, and its marks are the means around their 10% and 90% points. Its count includes its share of the bonds, so a formally empty shell has one too.", "Energies are from the Fermi level, and states are counted down to −12 eV, or −17 for Y 4d. A shell may have gaps between its marks, so its centre is a mean and needn't be a level. Weight in a distant band can pull a mark far out, and the centre too.", "Densities of states are of both spins, and are converged to about 5%, except beside narrow peaks and in dips. Those at the Fermi level are averaged over about 0.1 eV, so beside a steep edge they take in its tail.", "The rest of the states lies in shells that aren't named, such as most elements' outer s, or in no orbital, as between the atoms. Most metals' empty p shells aren't projected on, so their neighbours' counts and shares take in part of that weight.", "The d shell of Y is wide enough to take in part of the neighbours' states, so its weight in the filled states and at the Fermi level can be too high.", "The remaining notes are on the crystal's structure and ground state.", "r²SCAN can give a metal moments that are too large, or that the real one lacks, and can choose the wrong order."], "caution": "The crystal's structure or ground state is in some doubt; see the notes after the results.", "structure": {"cell": {"a": 6.778}, "sites": [["Y", "8c", 0.25, 0.25, 0.25], ["Ni", "4a", 0, 0, 0], ["Ru", "4b", 0.5, 0.5, 0.5]], "relaxed_in": "r²SCAN", "starting_structure": "a calculated one from the Open Quantum Materials Database"}, "values": {"filled_shells": {"Y 4d": {"electrons_per_atom": 2.1, "centre_eV": -2.08, "lower_mark_eV": -3.5, "upper_mark_eV": -0.7}, "Ni 3d": {"electrons_per_atom": 8.8, "centre_eV": -1.96, "lower_mark_eV": -2.8, "upper_mark_eV": -1.1}, "Ru 4d": {"electrons_per_atom": 7.6, "centre_eV": -1.75, "lower_mark_eV": -2.9, "upper_mark_eV": -1.0}}, "states_at_the_fermi_level_per_eV_per_atom": 0.35, "mean_states_per_eV_per_atom_in_ranges_from_the_fermi_level": {"−1.5 to 0 eV": 1.15, "−0.3 to 0 eV": 0.29, "0 to 0.3 eV": 0.44, "0 to 1.5 eV": 0.61}, "shares_at_the_fermi_level_percent": {"Y 4d": 36, "Ni 3d": 24, "Ru 4d": 20, "the rest": 20}, "states_at_the_fermi_level_per_eV_per_atom_of_its_element": {"Y 4d": 0.25, "Ni 3d": 0.34, "Ru 4d": 0.28}}, "ground_state": {"method": "r²SCAN", "program": "our DFT code", "energy_above_hull_meV_per_atom": 13, "magnetic_order": "ferromagnetic", "kind_of_order_is_decided_in_this_method": false}, "notes_on_the_results": {"notes": ["Within 1.5 eV of the Fermi level the density of states, per eV and atom and averaged over about 0.1 eV, is highest (3.48) at the lower end of that range. Within 1.5 eV of the Fermi level it is lowest (0.28) at −0.15 eV.", "The remaining notes are on the crystal's structure and ground state.", "The crystal lies 13 meV per atom above another structure of this formula, one from OQMD in space group P4/mmm.", "The magnetic order is undecided, since the lowest states are too close to rank with confidence."]}, "run_times": {"this_property": ["Our DFT code, r²SCAN single point with density of states (4 atoms, 9×9×9 k-mesh, 17×17×17 k-mesh for the density of states, spin-polarised): 28 s on 4 vCPUs (AMD EPYC)."]}}